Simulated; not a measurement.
{"formula": "Ba2Ti3O8", "space_group": "C2/m", "property": "Seebeck coefficient against doping and temperature", "of": {"carriers": "electrons"}, "method": {"name": "Boltzmann equation at a constant relaxation time, on HSE06's bands with spin–orbit coupling, as our own script fitted them to its levels and r²SCAN's", "program": "The DFT code and BoltzTraP2 26.3.1", "known_error": "In our only tests with gaps over 1 eV in r²SCAN, on three oxides and TiCoSb, whose gaps reach 2.2 eV, it fell short of all 14 measured coefficients, typically by a third."}, "notes": ["BoltzTraP2 interpolated the bands from 373 k-points that symmetry leaves distinct, and misses further points near the edges by about 1 meV.", "Each mass is that of one parabolic band with as many electrons and the same conductivity or Seebeck coefficient.", "The values without an axis are for grains of all orientations side by side. In so low a symmetry the axes are the conductivity's principal ones, which are found anew at each doping and temperature.", "While one sign of carrier conducts, the coefficient depends on how the relaxation time changes with energy, and not on its length. The second set of values has scattering in proportion to the density of states, which in doped crystals missed measurements by more, nearly always falling short, and sometimes had the wrong sign.", "Doping only moves the Fermi level in the static crystal's bands, which is crude at 10²¹ per cm³. Phonon drag and polarons are left out, and whether the crystal can be so doped or so heated isn't calculated.", "The remaining notes are on the crystal's structure and ground state.", "In a wide-gap oxide of Ti, V, Nb, Ta, Mo or W, the gap in r²SCAN is typically 0 to 15% below the measured edge of absorption, by our tests."], "caution": "Some of these results are doubtful; see the notes after them.", "structure": {"cell": {"a": 12.451, "b": 6.184, "c": 5.179, "beta": 109.71}, "sites": [["Ba", "4i", 0.2776, 0, 0.8266], ["Ti", "2a", 0, 0, 0], ["Ti", "4h", 0, 0.264, 0.5], ["O", "4i", 0.09, 0, 0.3957], ["O", "4i", 0.4026, 0, 0.5192], ["O", "8j", 0.0881, 0.2157, 0.8802]], "relaxed_in": "r²SCAN", "starting_structure": "a calculated one from the Alexandria database"}, "values": {"net_doping_per_cm3": [1e+18, 1e+19, 1e+20, 1e+21], "seebeck_coefficient_microvolt_per_K": {"300 K": [-712, -514, -318, -132], "600 K": [-780, -582, -384, -188], "900 K": [-812, -614, -416, -217]}, "seebeck_coefficient_with_scattering_by_density_of_states_microvolt_per_K": {"300 K": [-645, -448, -257, -105], "600 K": [-760, -561, -365, -184], "900 K": [-809, -611, -413, -220]}, "seebeck_coefficient_by_axis_microvolt_per_K": {"best conducting": {"300 K": [-717, -518, -322, -138], "600 K": [-787, -589, -391, -195], "900 K": [-817, -619, -420, -222]}, "second": {"300 K": [-688, -489, -293, -102], "600 K": [-751, -553, -355, -160], "900 K": [-797, -598, -400, -207]}, "third": {"300 K": [-721, -523, -325, -128], "600 K": [-758, -560, -361, -156], "900 K": [-776, -578, -379, -175]}}, "conductivity_over_relaxation_time_1e18_per_ohm_m_s": {"300 K": [0.0099, 0.099, 0.98, 8.8], "600 K": [0.008, 0.079, 0.79, 7.4], "900 K": [0.0069, 0.069, 0.69, 6.6]}, "conductivity_over_relaxation_time_by_axis_1e18_per_ohm_m_s": {"best conducting": {"300 K": [0.023, 0.23, 2.2, 20], "600 K": [0.019, 0.19, 1.9, 18], "900 K": [0.017, 0.17, 1.7, 16]}, "second": {"300 K": [0.0049, 0.049, 0.48, 3.7], "600 K": [0.0031, 0.031, 0.31, 2.6], "900 K": [0.0024, 0.024, 0.24, 2.2]}, "third": {"300 K": [0.0023, 0.023, 0.23, 2.1], "600 K": [0.0017, 0.017, 0.17, 1.5], "900 K": [0.0013, 0.013, 0.13, 1.2]}}, "fermi_level_above_the_conduction_band_bottom_eV": {"300 K": [-0.15, -0.09, -0.03, 0.05], "600 K": [-0.35, -0.24, -0.12, 0.02], "900 K": [-0.58, -0.4, -0.22, -0.02]}, "conductivity_mass_in_electron_masses": {"300 K": [2.8, 2.9, 2.9, 3.2], "600 K": [3.5, 3.5, 3.6, 3.8], "900 K": [4.1, 4.1, 4.1, 4.3]}, "seebeck_mass_in_electron_masses": {"300 K": [5.4, 5.4, 5.4, 5.1], "600 K": [4.6, 4.6, 4.6, 4.3], "900 K": [3.9, 3.9, 3.9, 3.7]}, "highest_power_factor_over_relaxation_time_1e10_W_per_m_K2_s": {"300 K": 16, "600 K": 26, "900 K": 31}, "doping_at_that_power_factor_per_cm3": {"300 K": 6e+20, "600 K": 1e+21, "900 K": 1e+21}, "seebeck_coefficient_at_that_power_factor_microvolt_per_K": {"300 K": -170, "600 K": -188, "900 K": -217}, "gap_of_these_bands_eV": 4.31}, "ground_state": {"method": "r²SCAN", "program": "dft", "energy_above_hull_meV_per_atom": 77, "magnetic_order": "none"}, "notes_on_the_results": {"notes": ["The bands are r²SCAN's, corrected by a fit to HSE06's own levels at 42 k-points. Near the edges the fit misses a point that is left out of it by about 5 meV, on average.", "The bands have a gap of 4.31 eV, against a gap of 3.09 eV in r²SCAN with spin–orbit coupling.", "Within 0.3 eV of their bottom, the conduction bands have minima at Γ (one valley) and at a point near k = (0.01, 0.15, −0.5) (2 valleys, 0.03 eV higher). Here k is in the reciprocal axes of the conventional cell. Valleys with a barrier of under 15 meV between them count as one.", "The highest power factor is sought among the dopings of 10¹⁷ to 10²¹ per cm³ that give the coefficient the carriers' own sign, and leave the Fermi level within 0.5 eV of the gap. At 600 and 900 K it is still rising at one of those limits."]}, "run_times": {"this_property": ["r²SCAN+SOC single point with band energies, 7 runs (13 atoms, 48 k-points): from 13 s (bands at 12 k-points) to 34 s (bands at 128 k-points) on 16 vCPUs (AMD EPYC), summing to 2.4 min.", "Gaussian-process model of a hybrid's correction to the bands, 3 runs: 2 to 3 s each on 4 vCPUs (AMD EPYC), summing to 7 s.", "HSE06+SOC single point with band energies, 2 runs (13 atoms, 30 k-points, light settings): 98 s (bands at 18 k-points) and 2.9 min (bands at 12 k-points) on 16 vCPUs.", "BoltzTraP2, band interpolation and Boltzmann transport (13 atoms, 15 bands, 373 irreducible k-points): 9 s on 4 vCPUs (AMD EPYC).", "BoltzTraP2, band interpolation and search for valleys (13 atoms, 15 bands, 373 irreducible k-points): 4 s on 4 vCPUs (AMD EPYC).", "Together these used 1.9 vCPU-hours."]}}